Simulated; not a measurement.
{"formula": "BeTe", "space_group": "F-43m", "property": "point defect", "of": {"defect": "Mn on Be's site"}, "method": {"name": "r²SCAN supercell at one k-point, searched from several starting structures in PBEsol, corrected for its size, and set against HSE06's band edges", "program": "VASP 6.6.1, with our DFT code for the band edges and the permittivity, and pydefect 0.10.1 for the correction", "known_error": "Twenty-nine levels of Ti to Cu, nearly all in tetrahedral semiconductors, were 0.2 eV from measured ones on average, but both in gaps of over 3.5 eV were 0.8 too high; formation energies were 0.5 eV off for Schottky and Frenkel pairs, nearly all in halides, and a like calculation of neutral oxygen vacancies was 0.8 eV off."}, "notes": ["Where Mn has a partly filled d or f shell, its levels are less sure, since r²SCAN misplaces such a shell.", "The remaining notes are on the crystal's structure and ground state.", "The gap in r²SCAN is typically 20 to 30% too narrow, by our tests.", "With spin–orbit coupling a gap in r²SCAN is usually too narrow, so it needn't be nearer the real one than the gap without."], "caution": "Some of these results are doubtful; see the notes after them.", "values": {"host_band_gap_eV": 2.7, "stable_charges": [0], "transition_levels": [], "formation_energy_with_fermi_level_at_valence_band_top_eV": {"+1": 0.68, "0": 0.6, "-1": 3.42, "-2": 6.95}, "formation_energy_with_fermi_level_in_mid_gap_eV": 0.6, "growth_for_these_energies": {"favours_the_defect": "most", "chemical_potentials_from_elements_at_0_K_eV": {"Mn": -1.21, "Be": -0.93}, "in_equilibrium_with": ["solid MnTe from our own calculations"]}, "unpaired_electrons": {"0": 5}}, "structure": {"cell": {"a": 5.658}, "sites": [["Be", "4a", 0, 0, 0], ["Te", "4c", 0.25, 0.25, 0.25]], "relaxed_in": "r²SCAN", "starting_structure": "a calculated one from the Materials Project"}, "ground_state": {"method": "r²SCAN", "program": "our DFT code", "energy_above_hull_meV_per_atom": 0, "magnetic_order": "none"}, "notes_on_the_results": {"notes": ["Charges from +3 to −3 were calculated, in a supercell of 54 atoms whose images lie 12.0 Å apart. There, at one mean-value k-point, away from Γ, VASP relaxed 36 defect structures with PBEsol, and then, with r²SCAN, the best at each charge that the defect held. A relaxation stops, often at its first step in the second functional, once it is predicted to gain under 4 meV more in the first or 8 meV in the second, and that gain is counted. One that runs out of steps may have up to 50 meV left. The size correction (after Kumagai and Oba) uses a static permittivity of 8.2.", "Aligned by the mean electrostatic potential, HSE06's valence-band top lies 0.29 eV below r²SCAN's, and its conduction-band bottom 0.04 eV above r²SCAN's, whose gap is 2.37 eV with the supercell's settings. These values leave out spin–orbit coupling, which narrows the ground state's gap by 0.29 eV. Unless it is said below, a deep level stays put while those edges move, so its depth changes by that edge's shift.", "The defect is neutral at every Fermi level, with no level in the gap. No positive state was found to be stable in the gap (though the crossing (+1/0) lies only 0.08 eV inside the valence band). No negative state was found to be stable in the gap (though the crossing (0/−1) lies only 0.12 eV inside the conduction band).", "At a charge of 0, with five unpaired electrons and 97% of the atoms' spin on one Mn, it has 4 Te at 2.65 Å, where Be had 4 Te at 2.45 Å.", "With the Fermi level at the valence-band top, the formation energy is 11.01 eV at a charge of −3. By these runs that charge is never stable, and in a larger cell the defect may not keep it.", "Elemental Mn is taken as antiferromagnetic, body-centred cubic δ-Mn. That came out below α-Mn, the real form at room temperature, in the collinear magnetic orders that we calculated.", "At a charge of +1, where it isn't stable, the last carriers may be the band's own, which only so small a cell holds near the defect. Only the nearest neighbours are listed, so longer bonds may be left out. HSE06 often makes so wide a gap too narrow, by a few tenths of an eV or, in the widest, by over 2 eV, so levels may lie further from one edge or both than is given, and one just inside the true gap may be missed. The edges' error also passes into the formation energies of charged states, and of those with a shallow or localised carrier."]}, "run_times": {"this_property": ["Our DFT code, r²SCAN single point (2 atoms, 6×6×6 k-mesh): 3 s on 4 vCPUs (Intel Xeon).", "Our DFT code, HSE06 single point (2 atoms, 6×6×6 k-mesh): 4 s on 16 vCPUs (Intel Xeon).", "Our DFT code, r²SCAN single point with band energies (2 atoms, 7×7×7 k-mesh, bands at 4 k-points): 6 s on 4 vCPUs (Intel Xeon).", "Our DFT code, r²SCAN DFPT Γ-point phonons, permittivity and Born charges with their ground state (2 atoms, 6×6×6 k-mesh, 6×6×6 k-mesh for the density and further k-points of its own for the field's response): 9 s on 4 vCPUs (Intel Xeon).", "pydefect, finite-size charge corrections, 38 runs: 2 s each on 4 vCPUs, summing to 76 s.", "Its runs, timed or not, include those on the perfect crystal, and any on an element, but not those behind its hull of competing phases."]}}